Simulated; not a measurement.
{"material": "amorphous Y₀.₈B₀.₂O₁.₅ on GaN", "family": "amorphous insulators on GaN and silicon carbide", "design": {"channel": "GaN", "host": "Y", "guest": "B", "share": 0.2, "nitrogen": 0}, "what": "one periodic stack of amorphous Y₀.₈B₀.₂O₁.₅ and GaN(0001), with two interfaces", "formula": "Ga120Y35B9H18N120O75", "method": "Quenched from the melt with the learned potential PET-MAD, and partly relaxed in r²SCAN with the channel's inner planes held. The barriers use this stack's line-up, HSE06 edges for the channel, and dielectric-dependent PBE0 edges for the vibrating glass. The channel is two mirrored halves, whose backs are capped with hydrogen and face each other across a gap.", "check_against_measurements": {"summary": "Barriers for holes were compared with 18 photoemission values from three groups, mostly of simple oxides on GaN. A change of insulator within one group's values was 0.63 eV off, against 1.03 eV for predicting no change, but among the metal oxides alone it was hardly better than predicting no change. Barriers for electrons failed the same check (1.6 eV off, no better than no change), and oxynitrides, the interface's own dipole and the other properties are unchecked.", "properties": {"barrier for holes": {"bar": "missed, with an error in a change of 0.63 eV, where 0.5 was allowed and predicting no change gives 1.03", "least_change_taken_as_resolved": "0.65 eV"}}, "failed": {"barrier for electrons": "an error in a change of 1.63 eV, against a bar of 0.50 and 1.60 for predicting no change"}}, "known_limit": "Against 12 measured cases on GaN and SiC, ten of this method's conduction edges were within about 0.8 eV, as often high as low. MgO's was about 3 eV too low, and that of an oxide of Al and Ti 1.5 eV too high. So a change in the barrier for electrons between insulators was no better than predicting none.", "caveats": ["By our own rule, a cell is partly crystallised if its cations' strongest Bragg peak is over half a perfect crystal's. Glassy ones have 0.15 to 0.4 of it, and some lie between.", "The hybrid's gaps of these glasses can miss those of real films by about 2 eV either way. Silica's is 9.9 eV against a measured 8.9 (Afanas'ev and Stesmans, 2000), and MgO's barriers on GaN are 2.3 eV for holes and 0.1 for electrons, against a measured 1.2 and 2.8 (Supardan and colleagues, 2019)."], "quench_ps": 13.8, "partly_crystallised": false, "strongest_bragg_peak_of_the_cations": 0.17, "barriers_ev": {"electrons": 2.346, "holes": 0.597}, "r2scan_gap_at_one_k_point_ev": 2.179, "largest_force_left_ev_angstrom": 0.058, "structure_from_learned_potential": {"lattice_angstrom": [[9.567, 5.524, 0.0], [-9.567, 5.524, 0.0], [0.0, 0.0, 46.252]], "sites_fractional": [["Ga", 0.004, 0.504, 0.6065], ["Ga", 0.1707, 0.8358, 0.6037], ["Ga", 0.9957, 0.0044, 0.6065], ["Ga", 0.1646, 0.3349, 0.5991], ["Ga", 0.3366, 0.6772, 0.6049], ["Ga", 0.3356, 0.1716, 0.6077], ["Ga", 0.5032, 0.5039, 0.607], ["Ga", 0.6677, 0.8406, 0.6082], ["Ga", 0.498, 0.0019, 0.6076], ["Ga", 0.6717, 0.3429, 0.6082], ["Ga", 0.8423, 0.6728, 0.6066], ["Ga", 0.8267, 0.1685, 0.6099], ["N", 0.1676, 0.6683, 0.591], ["N", 0.3358, 0.0071, 0.5922], ["N", 0.1677, 0.1693, 0.5926], ["N", 0.3337, 0.5048, 0.5936], ["N", 0.5039, 0.8399, 0.5921], ["N", 0.5014, 0.3369, 0.5934], ["N", 0.6707, 0.6722, 0.5939], ["N", 0.8318, 0.0062, 0.593], ["N", 0.6636, 0.1708, 0.5939], ["N", 0.838, 0.5046, 0.5924], ["N", 0.0048, 0.8415, 0.5925], ["N", 0.9959, 0.3318, 0.593], ["Ga", 0.1663, 0.6664, 0.5496], ["Ga", 0.3348, 0.0015, 0.5503], ["Ga", 0.1669, 0.1648, 0.5498], ["Ga", 0.3353, 0.5023, 0.5498], ["Ga", 0.5017, 0.8354, 0.5503], ["Ga", 0.5007, 0.3334, 0.551], ["Ga", 0.6679, 0.6683, 0.5512], ["Ga", 0.8325, 0.0009, 0.551], ["Ga", 0.6661, 0.1671, 0.5515], ["Ga", 0.8333, 0.5003, 0.5506], ["Ga", 0.0002, 0.834, 0.5503], ["Ga", 0.9966, 0.3323, 0.55], ["N", 0.0, 0.5, 0.5366], ["N", 0.1667, 0.8333, 0.5366], ["N", 0.0, 0.0, 0.5366], ["N", 0.1667, 0.3333, 0.5366], ["N", 0.3333, 0.6667, 0.5366], ["N", 0.3333, 0.1667, 0.5366], ["N", 0.5, 0.5, 0.5366], ["N", 0.6667, 0.8333, 0.5366], ["N", 0.5, 0.0, 0.5366], ["N", 0.6667, 0.3333, 0.5366], ["N", 0.8333, 0.6667, 0.5366], ["N", 0.8333, 0.1667, 0.5366], ["Ga", 0.0, 0.5, 0.4943], ["Ga", 0.1667, 0.8333, 0.4943], ["Ga", 0.0, 0.0, 0.4943], ["Ga", 0.1667, 0.3333, 0.4943], ["Ga", 0.3333, 0.6667, 0.4943], ["Ga", 0.3333, 0.1667, 0.4943], ["Ga", 0.5, 0.5, 0.4943], ["Ga", 0.6667, 0.8333, 0.4943], ["Ga", 0.5, 0.0, 0.4943], ["Ga", 0.6667, 0.3333, 0.4943], ["Ga", 0.8333, 0.6667, 0.4943], ["Ga", 0.8333, 0.1667, 0.4943], ["N", 0.1667, 0.6667, 0.4805], ["N", 0.3333, 1.0, 0.4805], ["N", 0.1667, 0.1667, 0.4805], ["N", 0.3333, 0.5, 0.4805], ["N", 0.5, 0.8333, 0.4805], ["N", 0.5, 0.3333, 0.4805], ["N", 0.6667, 0.6667, 0.4805], ["N", 0.8333, 1.0, 0.4805], ["N", 0.6667, 0.1667, 0.4805], ["N", 0.8333, 0.5, 0.4805], ["N", 0.0, 0.8333, 0.4805], ["N", 1.0, 0.3333, 0.4805], ["Ga", 0.1667, 0.6667, 0.4382], ["Ga", 0.3333, 1.0, 0.4382], ["Ga", 0.1667, 0.1667, 0.4382], ["Ga", 0.3333, 0.5, 0.4382], ["Ga", 0.5, 0.8333, 0.4382], ["Ga", 0.5, 0.3333, 0.4382], ["Ga", 0.6667, 0.6667, 0.4382], ["Ga", 0.8333, 1.0, 0.4382], ["Ga", 0.6667, 0.1667, 0.4382], ["Ga", 0.8333, 0.5, 0.4382], ["Ga", 0.0, 0.8333, 0.4382], ["Ga", 1.0, 0.3333, 0.4382], ["N", 0.0, 0.5, 0.4243], ["N", 0.1667, 0.8333, 0.4243], ["N", 0.0, 0.0, 0.4243], ["N", 0.1667, 0.3333, 0.4243], ["N", 0.3333, 0.6667, 0.4243], ["N", 0.3333, 0.1667, 0.4243], ["N", 0.5, 0.5, 0.4243], ["N", 0.6667, 0.8333, 0.4243], ["N", 0.5, 0.0, 0.4243], ["N", 0.6667, 0.3333, 0.4243], ["N", 0.8333, 0.6667, 0.4243], ["N", 0.8333, 0.1667, 0.4243], ["Ga", 0.0, 0.5, 0.382], ["Ga", 0.1667, 0.8333, 0.382], ["Ga", 0.0, 0.0, 0.382], ["Ga", 0.1667, 0.3333, 0.382], ["Ga", 0.3333, 0.6667, 0.382], ["Ga", 0.3333, 0.1667, 0.382], ["Ga", 0.5, 0.5, 0.382], ["Ga", 0.6667, 0.8333, 0.382], ["Ga", 0.5, 0.0, 0.382], ["Ga", 0.6667, 0.3333, 0.382], ["Ga", 0.8333, 0.6667, 0.382], ["Ga", 0.8333, 0.1667, 0.382], ["N", 0.1667, 0.6667, 0.3682], ["N", 0.3333, 1.0, 0.3682], ["N", 0.1667, 0.1667, 0.3682], ["N", 0.3333, 0.5, 0.3682], ["N", 0.5, 0.8333, 0.3682], ["N", 0.5, 0.3333, 0.3682], ["N", 0.6667, 0.6667, 0.3682], ["N", 0.8333, 1.0, 0.3682], ["N", 0.6667, 0.1667, 0.3682], ["N", 0.8333, 0.5, 0.3682], ["N", 0.0, 0.8333, 0.3682], ["N", 1.0, 0.3333, 0.3682], ["H", 0.3333, 1.0, 0.3461], ["H", 0.1667, 0.1667, 0.3461], ["H", 0.3333, 0.5, 0.3461], ["H", 0.5, 0.8333, 0.3461], ["H", 0.6667, 0.6667, 0.3461], ["H", 0.6667, 0.1667, 0.3461], ["H", 0.8333, 0.5, 0.3461], ["H", 0.0, 0.8333, 0.3461], ["H", 1.0, 0.3333, 0.3461], ["Ga", 0.9947, 0.4959, 0.9989], ["Ga", 0.1576, 0.8255, 0.9978], ["Ga", 0.9992, 0.0018, 0.9989], ["Ga", 0.1659, 0.334, 0.0077], ["Ga", 0.3351, 0.6663, 0.9997], ["Ga", 0.3333, 0.1635, 0.0086], ["Ga", 0.4973, 0.4899, 0.9991], ["Ga", 0.6638, 0.8225, 0.9942], ["Ga", 0.4915, 0.9947, 0.9985], ["Ga", 0.6613, 0.3211, 0.0002], ["Ga", 0.8281, 0.6597, 0.9982], ["Ga", 0.8194, 0.1517, 0.0004], ["N", 0.1642, 0.6622, 0.0129], ["N", 0.3233, 0.9914, 0.0145], ["N", 0.1662, 0.1663, 0.0149], ["N", 0.3333, 0.4988, 0.0146], ["N", 0.5023, 0.8325, 0.0121], ["N", 0.4999, 0.3282, 0.0155], ["N", 0.6614, 0.6586, 0.0129], ["N", 0.8282, 0.9893, 0.0131], ["N", 0.6584, 0.1566, 0.0151], ["N", 0.8283, 0.4931, 0.0135], ["N", 0.9952, 0.831, 0.0126], ["N", 0.9934, 0.3258, 0.0127], ["Ga", 0.1666, 0.6664, 0.0554], ["Ga", 0.3325, 0.9963, 0.057], ["Ga", 0.1648, 0.1648, 0.0581], ["Ga", 0.3358, 0.5024, 0.057], ["Ga", 0.5024, 0.8342, 0.0548], ["Ga", 0.5026, 0.3353, 0.0574], ["Ga", 0.667, 0.6672, 0.055], ["Ga", 0.8315, 0.9969, 0.0553], ["Ga", 0.6652, 0.1653, 0.0564], ["Ga", 0.8327, 0.4999, 0.0556], ["Ga", 0.9993, 0.8324, 0.0551], ["Ga", 0.9968, 0.3327, 0.0565], ["N", 0.0, 0.5, 0.07], ["N", 0.1667, 0.8333, 0.07], ["N", 0.0, 0.0, 0.07], ["N", 0.1667, 0.3333, 0.07], ["N", 0.3333, 0.6667, 0.07], ["N", 0.3333, 0.1667, 0.07], ["N", 0.5, 0.5, 0.07], ["N", 0.6667, 0.8333, 0.07], ["N", 0.5, 0.0, 0.07], ["N", 0.6667, 0.3333, 0.07], ["N", 0.8333, 0.6667, 0.07], ["N", 0.8333, 0.1667, 0.07], ["Ga", 0.0, 0.5, 0.1123], ["Ga", 0.1667, 0.8333, 0.1123], ["Ga", 0.0, 0.0, 0.1123], ["Ga", 0.1667, 0.3333, 0.1123], ["Ga", 0.3333, 0.6667, 0.1123], ["Ga", 0.3333, 0.1667, 0.1123], ["Ga", 0.5, 0.5, 0.1123], ["Ga", 0.6667, 0.8333, 0.1123], ["Ga", 0.5, 0.0, 0.1123], ["Ga", 0.6667, 0.3333, 0.1123], ["Ga", 0.8333, 0.6667, 0.1123], ["Ga", 0.8333, 0.1667, 0.1123], ["N", 0.1667, 0.6667, 0.1261], ["N", 0.3333, 1.0, 0.1261], ["N", 0.1667, 0.1667, 0.1261], ["N", 0.3333, 0.5, 0.1261], ["N", 0.5, 0.8333, 0.1261], ["N", 0.5, 0.3333, 0.1261], ["N", 0.6667, 0.6667, 0.1261], ["N", 0.8333, 1.0, 0.1261], ["N", 0.6667, 0.1667, 0.1261], ["N", 0.8333, 0.5, 0.1261], ["N", 0.0, 0.8333, 0.1261], ["N", 1.0, 0.3333, 0.1261], ["Ga", 0.1667, 0.6667, 0.1685], ["Ga", 0.3333, 1.0, 0.1685], ["Ga", 0.1667, 0.1667, 0.1685], ["Ga", 0.3333, 0.5, 0.1685], ["Ga", 0.5, 0.8333, 0.1685], ["Ga", 0.5, 0.3333, 0.1685], ["Ga", 0.6667, 0.6667, 0.1685], ["Ga", 0.8333, 1.0, 0.1685], ["Ga", 0.6667, 0.1667, 0.1685], ["Ga", 0.8333, 0.5, 0.1685], ["Ga", 0.0, 0.8333, 0.1685], ["Ga", 1.0, 0.3333, 0.1685], ["N", 0.0, 0.5, 0.1823], ["N", 0.1667, 0.8333, 0.1823], ["N", 0.0, 0.0, 0.1823], ["N", 0.1667, 0.3333, 0.1823], ["N", 0.3333, 0.6667, 0.1823], ["N", 0.3333, 0.1667, 0.1823], ["N", 0.5, 0.5, 0.1823], ["N", 0.6667, 0.8333, 0.1823], ["N", 0.5, 0.0, 0.1823], ["N", 0.6667, 0.3333, 0.1823], ["N", 0.8333, 0.6667, 0.1823], ["N", 0.8333, 0.1667, 0.1823], ["Ga", 0.0, 0.5, 0.2246], ["Ga", 0.1667, 0.8333, 0.2246], ["Ga", 0.0, 0.0, 0.2246], ["Ga", 0.1667, 0.3333, 0.2246], ["Ga", 0.3333, 0.6667, 0.2246], ["Ga", 0.3333, 0.1667, 0.2246], ["Ga", 0.5, 0.5, 0.2246], ["Ga", 0.6667, 0.8333, 0.2246], ["Ga", 0.5, 0.0, 0.2246], ["Ga", 0.6667, 0.3333, 0.2246], ["Ga", 0.8333, 0.6667, 0.2246], ["Ga", 0.8333, 0.1667, 0.2246], ["N", 0.1667, 0.6667, 0.2384], ["N", 0.3333, 1.0, 0.2384], ["N", 0.1667, 0.1667, 0.2384], ["N", 0.3333, 0.5, 0.2384], ["N", 0.5, 0.8333, 0.2384], ["N", 0.5, 0.3333, 0.2384], ["N", 0.6667, 0.6667, 0.2384], ["N", 0.8333, 1.0, 0.2384], ["N", 0.6667, 0.1667, 0.2384], ["N", 0.8333, 0.5, 0.2384], ["N", 0.0, 0.8333, 0.2384], ["N", 1.0, 0.3333, 0.2384], ["H", 0.3333, 1.0, 0.2605], ["H", 0.1667, 0.1667, 0.2605], ["H", 0.3333, 0.5, 0.2605], ["H", 0.5, 0.8333, 0.2605], ["H", 0.6667, 0.6667, 0.2605], ["H", 0.6667, 0.1667, 0.2605], ["H", 0.8333, 0.5, 0.2605], ["H", 0.0, 0.8333, 0.2605], ["H", 1.0, 0.3333, 0.2605], ["O", 0.4603, 0.9749, 0.648], ["Y", 0.6511, 0.4109, 0.7342], ["O", 0.1452, 0.0739, 0.7766], ["Y", 0.377, 0.3491, 0.6786], ["O", 0.7797, 0.7089, 0.8934], ["O", 0.2923, 0.8383, 0.9056], ["Y", 0.8458, 0.0328, 0.6781], ["Y", 0.9638, 0.2036, 0.9327], ["O", 0.3019, 0.9439, 0.7711], ["Y", 0.3468, 0.1485, 0.7503], ["Y", 0.6896, 0.6716, 0.6678], ["O", 0.666, 0.7835, 0.9551], ["Y", 0.9001, 0.8518, 0.9342], ["Y", 0.3668, 0.4998, 0.7488], ["O", 0.9884, 0.4931, 0.9592], ["O", 0.1403, 0.4075, 0.7615], ["O", 0.1768, 0.4227, 0.9267], ["Y", 0.7911, 0.4549, 0.9368], ["Y", 0.5271, 0.2634, 0.8649], ["Y", 0.9712, 0.4377, 0.7429], ["O", 0.3104, 0.8139, 0.6854], ["O", 0.3943, 0.9163, 0.8605], ["O", 0.4998, 0.5061, 0.6465], ["B", 0.7981, 0.5611, 0.7901], ["O", 0.2843, 0.26, 0.8719], ["Y", 0.6452, 0.042, 0.749], ["O", 0.1828, 0.3784, 0.825], ["O", 0.7629, 0.5958, 0.7041], ["O", 0.6625, 0.0398, 0.7009], ["Y", 0.4674, 0.5883, 0.9342], ["O", 0.7971, 0.1615, 0.6488], ["Y", 0.5579, 0.5732, 0.8067], ["O", 0.8477, 0.0072, 0.8533], ["B", 0.0431, 0.3039, 0.819], ["O", 0.7105, 0.8195, 0.7018], ["O", 0.4555, 0.8307, 0.7363], ["O", 0.85, 0.7032, 0.7892], ["O", 0.9959, 0.9553, 0.7046], ["O", 0.8069, 0.9552, 0.7622], ["O", 0.0296, 0.5027, 0.6452], ["O", 0.9932, 0.0124, 0.646], ["O", 0.0738, 0.5761, 0.7052], ["O", 0.0464, 0.2951, 0.8853], ["O", 0.6466, 0.2924, 0.9613], ["Y", 0.6239, 0.1034, 0.9305], ["Y", 0.145, 0.8279, 0.8646], ["B", 0.3811, 0.4038, 0.8689], ["O", 0.1879, 0.7635, 0.8216], ["Y", 0.285, 0.0094, 0.9311], ["O", 0.7024, 0.2571, 0.8477], ["Y", 0.0863, 0.8519, 0.7908], ["O", 0.6387, 0.7648, 0.8319], ["B", 0.1275, 0.4222, 0.8993], ["O", 0.9668, 0.3738, 0.8213], ["O", 0.3833, 0.3375, 0.7764], ["O", 0.4731, 0.141, 0.9057], ["O", 0.0999, 0.9468, 0.902], ["O", 0.7167, 0.4655, 0.8899], ["O", 0.6026, 0.5773, 0.755], ["O", 0.7066, 0.4788, 0.811], ["Y", 0.8947, 0.3897, 0.8692], ["Y", 0.7899, 0.7649, 0.7394], ["O", 0.0221, 0.821, 0.742], ["O", 0.0295, 0.0458, 0.9602], ["Y", 0.1925, 0.5707, 0.8015], ["O", 0.1162, 0.9778, 0.8376], ["O", 0.5349, 0.8971, 0.8986], ["O", 0.3947, 0.566, 0.6992], ["O", 0.8741, 0.0066, 0.909], ["B", 0.8072, 0.606, 0.8836], ["O", 0.6232, 0.0301, 0.7995], ["Y", 0.0498, 0.0848, 0.8732], ["O", 0.4608, 0.4403, 0.9616], ["Y", 0.512, 0.8125, 0.6923], ["O", 0.6712, 0.8456, 0.6479], ["O", 0.1592, 0.3208, 0.675], ["O", 0.934, 0.6343, 0.8723], ["Y", 0.1476, 0.9796, 0.6668], ["O", 0.4284, 0.1579, 0.8231], ["O", 0.6921, 0.3655, 0.6476], ["B", 0.3276, 0.8407, 0.655], ["O", 0.7911, 0.1254, 0.9618], ["O", 0.3157, 0.1701, 0.6477], ["O", 0.8686, 0.684, 0.6461], ["O", 0.822, 0.29, 0.9128], ["O", 0.7809, 0.3517, 0.7069], ["Y", 0.1768, 0.6438, 0.9355], ["O", 0.4503, 0.0026, 0.9605], ["Y", 0.6904, 0.842, 0.8764], ["Y", 0.8834, 0.5227, 0.6752], ["O", 0.5706, 0.2023, 0.7595], ["O", 0.2206, 0.2643, 0.7204], ["O", 0.1518, 0.8196, 0.958], ["O", 0.8237, 0.4858, 0.7688], ["O", 0.8427, 0.2304, 0.7643], ["Y", 0.6264, 0.1844, 0.6757], ["O", 0.3418, 0.7173, 0.644], ["O", 0.3458, 0.658, 0.9602], ["O", 0.8331, 0.651, 0.9585], ["O", 0.479, 0.2672, 0.706], ["O", 0.3972, 0.6169, 0.7889], ["Y", 0.7731, 0.9642, 0.8098], ["O", 0.9918, 0.1702, 0.8086], ["O", 0.2163, 0.9808, 0.7141], ["O", 0.1211, 0.5384, 0.8902], ["O", 0.2019, 0.8402, 0.6434], ["O", 0.4572, 0.4238, 0.8432], ["O", 0.4214, 0.5059, 0.8891], ["B", 0.4136, 0.8869, 0.8879], ["Y", 0.4112, 0.9612, 0.8132], ["Y", 0.0169, 0.1686, 0.7592], ["O", 0.1145, 0.6416, 0.7662], ["Y", 0.2403, 0.7905, 0.7333], ["O", 0.9846, 0.2105, 0.7114], ["Y", 0.7207, 0.2768, 0.7998], ["B", 0.1194, 0.2641, 0.7025], ["Y", 0.2007, 0.5458, 0.6745], ["Y", 0.2641, 0.2197, 0.8158], ["B", 0.0759, 0.9225, 0.7216]]}, "structure_after_r2scan": {"lattice_angstrom": [[9.567, 5.524, 0.0], [-9.567, 5.524, 0.0], [0.0, 0.0, 46.252]], "sites_fractional": [["Ga", 0.006, 0.5041, 0.6068], ["Ga", 0.1722, 0.8358, 0.6041], ["Ga", 0.9978, 0.0044, 0.6069], ["Ga", 0.166, 0.3348, 0.6], ["Ga", 0.3384, 0.6776, 0.6051], ["Ga", 0.3378, 0.1724, 0.6078], ["Ga", 0.5054, 0.5043, 0.6072], ["Ga", 0.6695, 0.8407, 0.6086], ["Ga", 0.4996, 0.0023, 0.6079], ["Ga", 0.6738, 0.343, 0.6086], ["Ga", 0.8438, 0.6727, 0.6068], ["Ga", 0.8286, 0.1682, 0.61], ["N", 0.1694, 0.6689, 0.5911], ["N", 0.3372, 0.0072, 0.5923], ["N", 0.1695, 0.1697, 0.5926], ["N", 0.3354, 0.5051, 0.5937], ["N", 0.5059, 0.8406, 0.5922], ["N", 0.5036, 0.3375, 0.5935], ["N", 0.6725, 0.6726, 0.5938], ["N", 0.8338, 0.0061, 0.5932], ["N", 0.6651, 0.1708, 0.5941], ["N", 0.8399, 0.5048, 0.5926], ["N", 0.0065, 0.8413, 0.5926], ["N", 0.9974, 0.3319, 0.5931], ["Ga", 0.1664, 0.6666, 0.5498], ["Ga", 0.3349, 0.0015, 0.5506], ["Ga", 0.1671, 0.165, 0.5501], ["Ga", 0.3354, 0.5022, 0.5501], ["Ga", 0.5021, 0.8356, 0.5506], ["Ga", 0.501, 0.3334, 0.5512], ["Ga", 0.6682, 0.6684, 0.5514], ["Ga", 0.8328, 0.0009, 0.5513], ["Ga", 0.6661, 0.1671, 0.5517], ["Ga", 0.8336, 0.5004, 0.5508], ["Ga", 0.0005, 0.8341, 0.5506], ["Ga", 0.997, 0.3324, 0.5503], ["N", 0.0, 0.5, 0.5366], ["N", 0.1667, 0.8333, 0.5366], ["N", 0.0, 0.0, 0.5366], ["N", 0.1667, 0.3333, 0.5366], ["N", 0.3333, 0.6667, 0.5366], ["N", 0.3333, 0.1667, 0.5366], ["N", 0.5, 0.5, 0.5366], ["N", 0.6667, 0.8333, 0.5366], ["N", 0.5, 0.0, 0.5366], ["N", 0.6667, 0.3333, 0.5366], ["N", 0.8333, 0.6667, 0.5366], ["N", 0.8333, 0.1667, 0.5366], ["Ga", 0.0, 0.5, 0.4943], ["Ga", 0.1667, 0.8333, 0.4943], ["Ga", 0.0, 0.0, 0.4943], ["Ga", 0.1667, 0.3333, 0.4943], ["Ga", 0.3333, 0.6667, 0.4943], ["Ga", 0.3333, 0.1667, 0.4943], ["Ga", 0.5, 0.5, 0.4943], ["Ga", 0.6667, 0.8333, 0.4943], ["Ga", 0.5, 0.0, 0.4943], ["Ga", 0.6667, 0.3333, 0.4943], ["Ga", 0.8333, 0.6667, 0.4943], ["Ga", 0.8333, 0.1667, 0.4943], ["N", 0.1667, 0.6667, 0.4805], ["N", 0.3333, 1.0, 0.4805], ["N", 0.1667, 0.1667, 0.4805], ["N", 0.3333, 0.5, 0.4805], ["N", 0.5, 0.8333, 0.4805], ["N", 0.5, 0.3333, 0.4805], ["N", 0.6667, 0.6667, 0.4805], ["N", 0.8333, 1.0, 0.4805], ["N", 0.6667, 0.1667, 0.4805], ["N", 0.8333, 0.5, 0.4805], ["N", 0.0, 0.8333, 0.4805], ["N", 1.0, 0.3333, 0.4805], ["Ga", 0.1667, 0.6667, 0.4382], ["Ga", 0.3333, 1.0, 0.4382], ["Ga", 0.1667, 0.1667, 0.4382], ["Ga", 0.3333, 0.5, 0.4382], ["Ga", 0.5, 0.8333, 0.4382], ["Ga", 0.5, 0.3333, 0.4382], ["Ga", 0.6667, 0.6667, 0.4382], ["Ga", 0.8333, 1.0, 0.4382], ["Ga", 0.6667, 0.1667, 0.4382], ["Ga", 0.8333, 0.5, 0.4382], ["Ga", 0.0, 0.8333, 0.4382], ["Ga", 1.0, 0.3333, 0.4382], ["N", 0.0, 0.5, 0.4243], ["N", 0.1667, 0.8333, 0.4243], ["N", 0.0, 0.0, 0.4243], ["N", 0.1667, 0.3333, 0.4243], ["N", 0.3333, 0.6667, 0.4243], ["N", 0.3333, 0.1667, 0.4243], ["N", 0.5, 0.5, 0.4243], ["N", 0.6667, 0.8333, 0.4243], ["N", 0.5, 0.0, 0.4243], ["N", 0.6667, 0.3333, 0.4243], ["N", 0.8333, 0.6667, 0.4243], ["N", 0.8333, 0.1667, 0.4243], ["Ga", 0.0, 0.5, 0.382], ["Ga", 0.1667, 0.8333, 0.382], ["Ga", 0.0, 0.0, 0.382], ["Ga", 0.1667, 0.3333, 0.382], ["Ga", 0.3333, 0.6667, 0.382], ["Ga", 0.3333, 0.1667, 0.382], ["Ga", 0.5, 0.5, 0.382], ["Ga", 0.6667, 0.8333, 0.382], ["Ga", 0.5, 0.0, 0.382], ["Ga", 0.6667, 0.3333, 0.382], ["Ga", 0.8333, 0.6667, 0.382], ["Ga", 0.8333, 0.1667, 0.382], ["N", 0.1667, 0.6667, 0.3682], ["N", 0.3333, 1.0, 0.3682], ["N", 0.1667, 0.1667, 0.3682], ["N", 0.3333, 0.5, 0.3682], ["N", 0.5, 0.8333, 0.3682], ["N", 0.5, 0.3333, 0.3682], ["N", 0.6667, 0.6667, 0.3682], ["N", 0.8333, 1.0, 0.3682], ["N", 0.6667, 0.1667, 0.3682], ["N", 0.8333, 0.5, 0.3682], ["N", 0.0, 0.8333, 0.3682], ["N", 1.0, 0.3333, 0.3682], ["H", 0.3333, 1.0, 0.3461], ["H", 0.1667, 0.1667, 0.3461], ["H", 0.3333, 0.5, 0.3461], ["H", 0.5, 0.8333, 0.3461], ["H", 0.6667, 0.6667, 0.3461], ["H", 0.6667, 0.1667, 0.3461], ["H", 0.8333, 0.5, 0.3461], ["H", 0.0, 0.8333, 0.3461], ["H", 1.0, 0.3333, 0.3461], ["Ga", 0.9958, 0.4964, 0.9988], ["Ga", 0.1589, 0.8269, 0.9974], ["Ga", 0.9998, 0.002, 0.9989], ["Ga", 0.168, 0.3351, 0.0072], ["Ga", 0.3359, 0.6676, 0.9997], ["Ga", 0.3347, 0.1652, 0.0079], ["Ga", 0.4982, 0.4919, 0.9994], ["Ga", 0.665, 0.8234, 0.9941], ["Ga", 0.4931, 0.9958, 0.9982], ["Ga", 0.6625, 0.3221, 1.0], ["Ga", 0.8287, 0.6599, 0.9979], ["Ga", 0.8207, 0.1524, 0.0003], ["N", 0.165, 0.6635, 0.0129], ["N", 0.3247, 0.9929, 0.0142], ["N", 0.1672, 0.167, 0.0149], ["N", 0.3343, 0.5005, 0.0147], ["N", 0.5035, 0.8336, 0.0122], ["N", 0.5013, 0.3296, 0.0153], ["N", 0.6631, 0.6598, 0.0129], ["N", 0.8292, 0.9901, 0.0132], ["N", 0.6595, 0.1576, 0.0149], ["N", 0.8295, 0.4939, 0.0135], ["N", 0.9961, 0.8313, 0.0125], ["N", 0.9949, 0.3264, 0.0128], ["Ga", 0.1666, 0.6665, 0.0552], ["Ga", 0.3324, 0.9964, 0.0566], ["Ga", 0.1649, 0.1649, 0.0578], ["Ga", 0.3358, 0.5026, 0.0569], ["Ga", 0.5026, 0.8343, 0.0546], ["Ga", 0.5027, 0.3353, 0.0572], ["Ga", 0.6673, 0.6674, 0.0549], ["Ga", 0.8314, 0.997, 0.0551], ["Ga", 0.6652, 0.1653, 0.0562], ["Ga", 0.8327, 0.5001, 0.0554], ["Ga", 0.9992, 0.8324, 0.0549], ["Ga", 0.9969, 0.3327, 0.0563], ["N", 0.0, 0.5, 0.07], ["N", 0.1667, 0.8333, 0.07], ["N", 0.0, 0.0, 0.07], ["N", 0.1667, 0.3333, 0.07], ["N", 0.3333, 0.6667, 0.07], ["N", 0.3333, 0.1667, 0.07], ["N", 0.5, 0.5, 0.07], ["N", 0.6667, 0.8333, 0.07], ["N", 0.5, 0.0, 0.07], ["N", 0.6667, 0.3333, 0.07], ["N", 0.8333, 0.6667, 0.07], ["N", 0.8333, 0.1667, 0.07], ["Ga", 0.0, 0.5, 0.1123], ["Ga", 0.1667, 0.8333, 0.1123], ["Ga", 0.0, 0.0, 0.1123], ["Ga", 0.1667, 0.3333, 0.1123], ["Ga", 0.3333, 0.6667, 0.1123], ["Ga", 0.3333, 0.1667, 0.1123], ["Ga", 0.5, 0.5, 0.1123], ["Ga", 0.6667, 0.8333, 0.1123], ["Ga", 0.5, 0.0, 0.1123], ["Ga", 0.6667, 0.3333, 0.1123], ["Ga", 0.8333, 0.6667, 0.1123], ["Ga", 0.8333, 0.1667, 0.1123], ["N", 0.1667, 0.6667, 0.1261], ["N", 0.3333, 1.0, 0.1261], ["N", 0.1667, 0.1667, 0.1261], ["N", 0.3333, 0.5, 0.1261], ["N", 0.5, 0.8333, 0.1261], ["N", 0.5, 0.3333, 0.1261], ["N", 0.6667, 0.6667, 0.1261], ["N", 0.8333, 1.0, 0.1261], ["N", 0.6667, 0.1667, 0.1261], ["N", 0.8333, 0.5, 0.1261], ["N", 0.0, 0.8333, 0.1261], ["N", 1.0, 0.3333, 0.1261], ["Ga", 0.1667, 0.6667, 0.1685], ["Ga", 0.3333, 1.0, 0.1685], ["Ga", 0.1667, 0.1667, 0.1685], ["Ga", 0.3333, 0.5, 0.1685], ["Ga", 0.5, 0.8333, 0.1685], ["Ga", 0.5, 0.3333, 0.1685], ["Ga", 0.6667, 0.6667, 0.1685], ["Ga", 0.8333, 1.0, 0.1685], ["Ga", 0.6667, 0.1667, 0.1685], ["Ga", 0.8333, 0.5, 0.1685], ["Ga", 0.0, 0.8333, 0.1685], ["Ga", 1.0, 0.3333, 0.1685], ["N", 0.0, 0.5, 0.1823], ["N", 0.1667, 0.8333, 0.1823], ["N", 0.0, 0.0, 0.1823], ["N", 0.1667, 0.3333, 0.1823], ["N", 0.3333, 0.6667, 0.1823], ["N", 0.3333, 0.1667, 0.1823], ["N", 0.5, 0.5, 0.1823], ["N", 0.6667, 0.8333, 0.1823], ["N", 0.5, 0.0, 0.1823], ["N", 0.6667, 0.3333, 0.1823], ["N", 0.8333, 0.6667, 0.1823], ["N", 0.8333, 0.1667, 0.1823], ["Ga", 0.0, 0.5, 0.2246], ["Ga", 0.1667, 0.8333, 0.2246], ["Ga", 0.0, 0.0, 0.2246], ["Ga", 0.1667, 0.3333, 0.2246], ["Ga", 0.3333, 0.6667, 0.2246], ["Ga", 0.3333, 0.1667, 0.2246], ["Ga", 0.5, 0.5, 0.2246], ["Ga", 0.6667, 0.8333, 0.2246], ["Ga", 0.5, 0.0, 0.2246], ["Ga", 0.6667, 0.3333, 0.2246], ["Ga", 0.8333, 0.6667, 0.2246], ["Ga", 0.8333, 0.1667, 0.2246], ["N", 0.1667, 0.6667, 0.2384], ["N", 0.3333, 1.0, 0.2384], ["N", 0.1667, 0.1667, 0.2384], ["N", 0.3333, 0.5, 0.2384], ["N", 0.5, 0.8333, 0.2384], ["N", 0.5, 0.3333, 0.2384], ["N", 0.6667, 0.6667, 0.2384], ["N", 0.8333, 1.0, 0.2384], ["N", 0.6667, 0.1667, 0.2384], ["N", 0.8333, 0.5, 0.2384], ["N", 0.0, 0.8333, 0.2384], ["N", 1.0, 0.3333, 0.2384], ["H", 0.3333, 1.0, 0.2605], ["H", 0.1667, 0.1667, 0.2605], ["H", 0.3333, 0.5, 0.2605], ["H", 0.5, 0.8333, 0.2605], ["H", 0.6667, 0.6667, 0.2605], ["H", 0.6667, 0.1667, 0.2605], ["H", 0.8333, 0.5, 0.2605], ["H", 0.0, 0.8333, 0.2605], ["H", 1.0, 0.3333, 0.2605], ["O", 0.4636, 0.9764, 0.6483], ["Y", 0.6585, 0.4135, 0.7347], ["O", 0.1532, 0.0782, 0.7768], ["Y", 0.384, 0.3525, 0.6791], ["O", 0.7883, 0.7126, 0.8928], ["O", 0.296, 0.8368, 0.9054], ["Y", 0.852, 0.0345, 0.6787], ["Y", 0.9678, 0.2014, 0.933], ["O", 0.3083, 0.9471, 0.7715], ["Y", 0.355, 0.1518, 0.7509], ["Y", 0.6932, 0.6726, 0.6685], ["O", 0.6668, 0.7833, 0.9553], ["Y", 0.9045, 0.8516, 0.9338], ["Y", 0.3742, 0.5019, 0.7492], ["O", 0.9904, 0.4925, 0.9593], ["O", 0.1477, 0.4103, 0.7617], ["O", 0.1828, 0.4223, 0.9278], ["Y", 0.7942, 0.4539, 0.9364], ["Y", 0.5344, 0.2675, 0.8647], ["Y", 0.9788, 0.4411, 0.7432], ["O", 0.3147, 0.8151, 0.6857], ["O", 0.3979, 0.9065, 0.86], ["O", 0.5046, 0.5079, 0.6466], ["B", 0.8045, 0.5626, 0.7903], ["O", 0.2868, 0.2592, 0.8713], ["Y", 0.6535, 0.0451, 0.7495], ["O", 0.1931, 0.3825, 0.8252], ["O", 0.7702, 0.599, 0.7046], ["O", 0.6698, 0.0425, 0.7013], ["Y", 0.4621, 0.587, 0.934], ["O", 0.8002, 0.1604, 0.6489], ["Y", 0.5644, 0.5741, 0.807], ["O", 0.8513, 0.0121, 0.8538], ["B", 0.0532, 0.3072, 0.8195], ["O", 0.7162, 0.8223, 0.7023], ["O", 0.4613, 0.8362, 0.7366], ["O", 0.857, 0.7045, 0.7895], ["O", 0.0017, 0.9577, 0.7048], ["O", 0.8157, 0.9594, 0.7623], ["O", 0.0346, 0.5043, 0.6453], ["O", 0.9983, 0.013, 0.6463], ["O", 0.0786, 0.5796, 0.7053], ["O", 0.0532, 0.294, 0.8863], ["O", 0.6486, 0.294, 0.9612], ["Y", 0.6276, 0.1005, 0.9298], ["Y", 0.1497, 0.8262, 0.8643], ["B", 0.3837, 0.403, 0.8689], ["O", 0.1916, 0.765, 0.8214], ["Y", 0.2901, 0.0089, 0.9303], ["O", 0.7106, 0.2614, 0.8481], ["Y", 0.0923, 0.856, 0.7912], ["O", 0.6484, 0.7668, 0.832], ["B", 0.1357, 0.4212, 0.9001], ["O", 0.9763, 0.3764, 0.8221], ["O", 0.3922, 0.3411, 0.7769], ["O", 0.4778, 0.139, 0.9048], ["O", 0.1045, 0.9468, 0.902], ["O", 0.7188, 0.4674, 0.8905], ["O", 0.6101, 0.5801, 0.7554], ["O", 0.7119, 0.4791, 0.8109], ["Y", 0.9036, 0.3882, 0.8696], ["Y", 0.7976, 0.7681, 0.7398], ["O", 0.03, 0.8257, 0.7424], ["O", 0.0309, 0.0464, 0.9604], ["Y", 0.1995, 0.574, 0.8018], ["O", 0.1156, 0.9741, 0.8378], ["O", 0.5381, 0.8942, 0.899], ["O", 0.4013, 0.5697, 0.6995], ["O", 0.8777, 0.0058, 0.9092], ["B", 0.8136, 0.6068, 0.8845], ["O", 0.6316, 0.033, 0.7999], ["Y", 0.0545, 0.0831, 0.8729], ["O", 0.4567, 0.4427, 0.9622], ["Y", 0.5179, 0.8164, 0.6928], ["O", 0.675, 0.8456, 0.6482], ["O", 0.1666, 0.3253, 0.675], ["O", 0.9426, 0.6314, 0.8748], ["Y", 0.1546, 0.9832, 0.6672], ["O", 0.4289, 0.1545, 0.8243], ["O", 0.696, 0.3662, 0.6478], ["B", 0.3314, 0.8419, 0.6553], ["O", 0.7935, 0.1259, 0.9618], ["O", 0.3204, 0.1734, 0.6478], ["O", 0.87, 0.6832, 0.6462], ["O", 0.8261, 0.2883, 0.913], ["O", 0.7871, 0.3537, 0.7071], ["Y", 0.1766, 0.6441, 0.9353], ["O", 0.4544, 0.0047, 0.9603], ["Y", 0.6953, 0.8436, 0.8762], ["Y", 0.8885, 0.5247, 0.6755], ["O", 0.5789, 0.2047, 0.7601], ["O", 0.229, 0.2705, 0.7205], ["O", 0.1527, 0.8205, 0.9577], ["O", 0.8314, 0.4882, 0.769], ["O", 0.8518, 0.2337, 0.7647], ["Y", 0.6338, 0.1871, 0.6764], ["O", 0.3452, 0.7188, 0.644], ["O", 0.3455, 0.6615, 0.9603], ["O", 0.8351, 0.6499, 0.9583], ["O", 0.4858, 0.2709, 0.7067], ["O", 0.4039, 0.6187, 0.7893], ["Y", 0.7818, 0.9662, 0.8101], ["O", 0.0014, 0.1732, 0.8093], ["O", 0.2234, 0.9863, 0.7143], ["O", 0.1296, 0.5371, 0.8908], ["O", 0.2051, 0.8416, 0.6437], ["O", 0.4649, 0.4259, 0.8439], ["O", 0.4187, 0.5037, 0.8893], ["B", 0.4168, 0.8819, 0.8878], ["Y", 0.4177, 0.962, 0.8132], ["Y", 0.0243, 0.1723, 0.7595], ["O", 0.1221, 0.6442, 0.7663], ["Y", 0.2455, 0.7944, 0.7336], ["O", 0.992, 0.2136, 0.7115], ["Y", 0.7319, 0.2796, 0.8], ["B", 0.1269, 0.2685, 0.7025], ["Y", 0.2062, 0.5499, 0.675], ["Y", 0.2703, 0.2219, 0.8158], ["B", 0.0829, 0.9271, 0.722]]}, "definitions": "The barrier for holes is the channel's valence edge less the insulator's, and that for electrons is the insulator's conduction edge less the channel's. By our own rule, the glass's valence edge passes over one filled level for every 20 anions, which in oxides usually puts it 0.2 to 0.7 eV under the highest, and with nitrogen can put it further. Its conduction edge passes over up to as many empty levels that are spread over fewer than ten atoms.", "run_times": ["r²SCAN and HSE06 on the channel's crystal (4 atoms): 11 s on 16 vCPUs (Intel Xeon).", "melt, quench and vibrations of the glass with PET-MAD, 6 runs (100 atoms): 907 to 968 s each on 4 vCPUs (Intel Xeon).", "r²SCAN relaxation of the glass in the DFT code, 6 runs (100 atoms): 92 to 464 s each on 16 vCPUs (AMD EPYC, Intel Xeon).", "levels of the glass in the DFT code, once with HSE06 and twice with dielectric-dependent PBE0, 6 runs (100 atoms): 196 to 310 s each on 16 vCPUs (AMD EPYC, Intel Xeon).", "melt and quench of the insulator on the channel with PET-MAD, 10 runs (287 atoms): 517 to 1,696 s each on 16 vCPUs (AMD EPYC, Intel Xeon).", "r²SCAN relaxation of the stack in the DFT code, 10 runs (377 atoms): 477 to 1,384 s each on 16 vCPUs (Intel Xeon)."]}